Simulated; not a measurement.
{"formula": "Fe3Ga", "space_group": "Fm-3m", "property": "the elastic constants, and the bulk, shear and Young's moduli", "method": {"name": "small strains, starting from the crystal as relaxed in optB86b-vdW", "program": "VASP 6.6.1", "run_in": "optB86b-vdW", "as_run": ["VASP strained the relaxed crystal, in optB86b-vdW."], "in_general": "The cell is strained slightly along each independent direction, its atoms are relaxed, and the elastic constants are read from the stresses, in the ground state's own method and magnetic order. The moduli are Hill's means for a dense polycrystal at 0 K. They say how a perfect crystal gives at first, and nothing of when it yields or breaks. Our DFT code, VASP or ABINIT gives the forces and stresses, and our own scripts fit the constants to them. Outside our DFT code they also relax the atoms, and they correct VASP's stress for its cutoff.", "caveats": ["Fe–Ga crystals of this composition are usually body-centred cubic, and only partly ordered. This is their fully ordered form, in Fm-3m, with the same cubic axes."]}, "notes": ["VASP strained the relaxed crystal, in optB86b-vdW."], "caution": "Some of these results are doubtful; see the notes after them.", "values": {"bulk_modulus_in_GPa": 187, "shear_modulus_in_GPa": 59, "Young's_modulus_in_GPa": 161}, "structure": {"cell": {"a": 5.708}, "sites": [["Fe", "4a", 0, 0, 0], ["Fe", "8c", 0.25, 0.25, 0.25], ["Ga", "4b", 0.5, 0.5, 0.5]], "relaxed_in": "optB86b-vdW", "starting_structure": "a calculated one from the Materials Project"}, "notes_on_the_results": {"notes": ["Elastic constants in GPa (atoms relaxed under strains of about 2%): C₁₁ = 204, C₁₂ = 178, C₄₄ = 141.", "A polycrystal, by Hill's mean: bulk modulus 187 GPa, shear modulus 59.2 GPa, Young's modulus 161 GPa, Poisson's ratio 0.36. The crystal is so anisotropic that the mean is only a rough guide, since Reuss's and Voigt's bounds put the shear modulus between 28.4 and 90.0 GPa."]}, "run_times": {"this_calculation": ["The learned potential PET-OMat, finite-difference Hessian to precondition DFT's relaxation, 3 runs (4 atoms): 1 to 12 s each on 4 vCPUs (AMD EPYC), summing to 24 s.", "VASP, optB86b-vdW relaxation in a fixed cell for the elastic constants, 3 runs (4 atoms, 18×18×18 k-mesh, spin-polarised): from 2.1 min (1 step) to 15 min (3 steps) on 16 vCPUs, summing to 30 min.", "Together these used 8.1 vCPU-hours."]}}